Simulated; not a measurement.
{"formula": "Pb4Zr3TiO12", "space_group": "P1", "property": "surface energy and band edges", "of": {"face": "(0 1 2)", "terminations": ["3 O, with Pb at 0.14 Å beneath it as cut", "O, with Zr3TiO4 at 1.91 Å beneath it as cut"]}, "method": {"name": "r²SCAN on a slab", "program": "dft"}, "notes": ["The cut parts a slightly buckled plane of atoms, and a face that ends in the whole plane can have very different values.", "The slab's two sides differ, so its energy and stress are their means, and any pair of numbers is in the order of the terminations.", "The slab is bare and stoichiometric. A learned potential (PET-OMat) chose its cut.", "The values leave out spin–orbit coupling.", "The remaining notes are on the crystal's structure and ground state.", "In a wide-gap oxide of Ti, V, Nb, Ta, Mo or W, the gap in r²SCAN is typically 0 to 15% below the measured edge of absorption, by our tests.", "With spin–orbit coupling a gap in r²SCAN is usually too narrow, so it needn't be nearer the real one than the gap without."], "caution": "Some of these results are doubtful; see the notes after them.", "values": {"mean_surface_energy_J_per_m2": null, "ionisation_energy_eV": null, "electron_affinity_eV": null}, "structure": {"cell": {"a": 5.81, "b": 5.876, "c": 10.075, "alpha": 73.4, "beta": 90.15, "gamma": 60.12}, "sites": [["Pb", "1a", 0, 0, 0], ["Pb", "1a", 0.2376, 0.5019, 0.7444], ["Pb", "1a", 0.4798, 0.0087, 0.476], ["Pb", "1a", 0.7277, 0.5178, 0.2364], ["Zr", "1a", 0.1369, 0.6946, 0.3721], ["Zr", "1a", 0.6442, 0.6903, 0.8777], ["Zr", "1a", 0.892, 0.1885, 0.6255], ["Ti", "1a", 0.3901, 0.1994, 0.1219], ["O", "1a", 0.0122, 0.8871, 0.5159], ["O", "1a", 0.0321, 0.3847, 0.0228], ["O", "1a", 0.0361, 0.3901, 0.4848], ["O", "1a", 0.2971, 0.8864, 0.7402], ["O", "1a", 0.3059, 0.9024, 0.2602], ["O", "1a", 0.3111, 0.3876, 0.2541], ["O", "1a", 0.5038, 0.9061, 0.0148], ["O", "1a", 0.5144, 0.39, 0.5116], ["O", "1a", 0.5263, 0.3901, -0.0004], ["O", "1a", 0.7748, 0.9036, 0.2382], ["O", "1a", 0.8227, 0.8853, 0.7706], ["O", "1a", 0.82, 0.3858, 0.7708]], "relaxed_in": "r²SCAN", "starting_structure": "a calculated one from the Materials Project", "slab": {"atoms": 100, "thickness_A": 20.7, "surface_cell": {"a": 5.81, "b": 11.72, "gamma": 89.7}}}, "ground_state": {"method": "r²SCAN", "program": "dft", "energy_above_hull_meV_per_atom": 35, "magnetic_order": "none"}, "notes_on_the_results": {"notes": ["As cut, the slab has an electric field inside, from a polar cut or from charge that passes between its sides, and it wasn't relaxed. Another termination of this face needn't have one. Such a field tilts a slab's levels, and makes its energy depend on its thickness. So its figures are unreliable, and none is given as a value.", "The cut breaks 5.9 Zr–O (2.01 to 2.26 Å) and 2.9 Pb–O (2.43 to 2.74 Å) bonds per nm², besides 7.3 Pb–O (2.82 to 2.98 Å) contacts, for the two new faces together."], "on_the_method": {"known_error": "None applies, since it gives no value."}}, "run_times": {"this_property": ["The learned potential PET-OMat, first guess at the structure, which DFT may not use (20 atoms): 10 s on 4 vCPUs (AMD EPYC).", "The learned potential PET-OMat, screening and relaxations of candidate slabs, 6 runs (at most 128 atoms): from 2.5 min (1 face) to 12 min (18 faces) on 16 vCPUs, summing to 34 min.", "r²SCAN single point, 12 runs: from 14 s (40 atoms, 20 k-points) to 7.7 min (100 atoms, 50 k-points, cell with vacuum) on 16 vCPUs (AMD EPYC), summing to 35 min.", "r²SCAN single point, 2 runs (20 atoms, 48 k-points): 18 to 27 s each on 4 vCPUs (AMD EPYC).", "r²SCAN single point, 4 runs (200 atoms, cell with vacuum): from 9.6 min to 13 min (both of those: 30 k-points) on 32 vCPUs (AMD EPYC), summing to 43 min.", "r²SCAN single point, 14 runs: from 12 s (40 atoms, 20 k-points) to 7.1 min (100 atoms, 50 k-points, cell with vacuum) on 16 vCPUs, summing to 36 min.", "r²SCAN single point, 2 runs (20 atoms): 21 s (40 k-points) and 23 s (48 k-points) on 4 vCPUs (AMD EPYC).", "r²SCAN single point with band energies (20 atoms, 24 k-points, bands at 1 k-point): 17 s on 4 vCPUs (AMD EPYC).", "HSE06 single point with band energies (20 atoms, 24 k-points, bands at 3 k-points): 43 s on 16 vCPUs (AMD EPYC).", "Together these used 51 vCPU-hours.", "These runs were for 10 cuts of its faces together."]}}